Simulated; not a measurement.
{"material": "amorphous Si₀.₇Ti₀.₃O₂ on SiGe₃", "family": "amorphous insulators on silicon, germanium and other cubic channels", "design": {"channel": "SiGe3", "host": "Si", "guest": "Ti", "share": 0.3, "nitrogen": 0}, "what": "band alignment of amorphous Si₀.₇Ti₀.₃O₂ and SiGe₃(001), as the mean of 10 stacks", "method": "A stack is periodic, with two abrupt interfaces on SiGe₃(001), and has no native oxide, interlayer, hydrogen or fixed charge. The insulator has just enough extra anions to take the electrons of the faces' cut bonds. The channel is an unstrained, ordered cell of eight atoms, and not a random alloy. The insulator was melted and quenched between the faces by the learned potential PET-MAD, with every mass set to 25 u, under restraints that keep the channel whole, its back bonds free of anions, the anions apart and the film unpolarised. Then r²SCAN relaxed it for up to about eight steps at one k-point, with the channel's inner planes held, and lined up the two sides by the potentials at their atoms. The insulator's edges are medians over 6 cells of the glass alone, which PET-MAD quenched and r²SCAN relaxed. They are from PBE0 with 1/ε∞ of exact exchange, in one snapshot of PET-MAD's zero-point and 300 K vibrations. The channel's edges are HSE06's at r²SCAN's lattice, with the valence edge raised as spin–orbit coupling raises r²SCAN's. The code is our DFT code, but for the channel's lattice and spin–orbit shift and the glass's ε∞, which are VASP's. The optical permittivity is from r²SCAN in VASP.", "check_against_measurements": {"summary": "This method failed its check, against internal photoemission from one group on 12 channels and photoemission from seven groups on silicon. Between channels, a change in the insulator's conduction edge over the channel's valence edge was 0.68 eV off (root mean square), where 0.5 was allowed and predicting no change gives 0.70. A change of insulator was 0.69 eV off for electrons, against 0.64, and 0.87 for holes, against 0.92. Without silica, both were about twice as far off as predicting no change. Against internal photoemission, the conduction edges of insulators other than silica lay 0.5 eV too low on silicon, on average, and 0.5 eV too high on germanium. Barriers for holes were 0.7 eV too high on average, and Al₂O₃'s and HfO₂'s on silicon 0.9 to 2.3 eV too high. Nine of the alloy channels weren't compared, SiGe among them. The channel's gap, which the barrier for electrons subtracts, is unchecked, as are the density, the permittivity and the bonds.", "properties": {}}, "caveats": ["The potential feels no long-range field, and it sets where the ions near the interface end up, and so the interface's dipole. Melting eight pairs again in r²SCAN moved their mean barriers by up to 0.7 eV, and the standard errors leave that out.", "A stack has a gap if r²SCAN gives it over 0.3 eV at its one k-point. The others are averaged in, and the mean is unsound if they are the majority.", "By our own rule, a cell is partly crystallised if its cations' strongest Bragg peak is over half a perfect crystal's. Glassy ones have 0.15 to 0.4 of it, and some lie between.", "The hybrid's gaps of these glasses can miss those of real films by about 2 eV either way. Silica's is 9.9 eV against a measured 8.9 (Afanas'ev and Stesmans, 2000)."], "percent_of_stacks_with_a_gap": 100.0, "channel_gap_ev": 0.817, "values": {"electron_barrier_ev": 1.945, "hole_barrier_ev": 4.45, "insulator_gap_ev": 7.212, "density_g_cm3": 2.359, "optical_permittivity": 2.533}, "standard_errors_of_sampling": {"electron_barrier_ev": 0.218, "hole_barrier_ev": 0.181, "insulator_gap_ev": 0.155, "density_g_cm3": 0.018, "optical_permittivity": 0.032}, "standard_deviation_between_stacks_ev": 0.522, "with_the_glass_edges_from": {"r2scan": {"electron_barrier_ev": 0.728, "hole_barrier_ev": 2.459}, "hse06": {"electron_barrier_ev": 1.249, "hole_barrier_ev": 3.263}, "dielectric_dependent_pbe0_at_rest": {"electron_barrier_ev": 2.229, "hole_barrier_ev": 4.587}}, "partly_crystallised_but_counted_with_the_rest": {"stacks": "0 of 10", "cells_of_the_glass": "0 of 6"}, "definitions": "The barrier for holes is the channel's valence edge less the insulator's, and that for electrons is the insulator's conduction edge less the channel's. By our own rule, the glass's valence edge passes over one filled level for every 20 anions, which in oxides usually puts it 0.2 to 0.7 eV under the highest, and with nitrogen can put it further. Its conduction edge passes over up to as many empty levels that are spread over fewer than ten atoms.", "run_times": ["r²SCAN and HSE06 on the channel's crystal in our DFT code (8 atoms): 227 s on 16 vCPUs (AMD EPYC).", "melt, quench and vibrations of the glass with PET-MAD, 6 runs (111 atoms): 951 to 2,157 s each on 4 vCPUs (AMD EPYC, Intel Xeon).", "r²SCAN relaxation of the glass in our DFT code, 6 runs (111 atoms): 108 to 285 s each on 16 vCPUs (AMD EPYC).", "levels of the glass in our DFT code, once with HSE06 and twice with dielectric-dependent PBE0, 6 runs (111 atoms): 272 to 908 s each on 16 vCPUs (AMD EPYC, Intel Xeon).", "melt and quench of the insulator on the channel with PET-MAD, 10 runs (236 atoms): 783 to 1,520 s each on 16 vCPUs (AMD EPYC, Intel Xeon).", "r²SCAN relaxation of the stack in our DFT code, 10 runs (236 atoms): 188 to 574 s each on 16 vCPUs (AMD EPYC, Intel Xeon)."]}